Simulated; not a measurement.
{"formula": "Ca3Al2Sb4", "space_group": "Pnnm", "property": "Mössbauer parameters", "of": {"nucleus": "121Sb"}, "method": {"name": "r²SCAN+rVV10", "program": "dft", "known_error": "In our tests its isomer shifts missed 16 measured ones by 0.5 mm/s on average, and its quadrupole couplings missed 83 measured ones of various elements, three of them Sb's, by 10% in the median."}, "notes": ["The parameters are for atoms at rest. Velocities are for the γ ray of 37.13 keV. The coupling is eQVzz, for the ground level's tabulated quadrupole moment Q of −543 mb (Stone, IAEA, INDC(NDS)-0833, 2021). A site's number counts its element's sites in the structure's order.", "The isomer shift is against InSb, from the density at the nucleus by a straight line that is fitted to the measured shifts of 16 sites. In our tests that line put InSb itself at +0.47 mm/s, and not at zero. How well it ranks similar crystals hasn't been tested.", "Spin–orbit coupling is left out, which can move the gradients at and beside Sb. In our tests it moved some heavy elements' by next to nothing, and Bi's in Bi₂Se₃ by over half.", "Where the asymmetry is near 1, the signs and Vzz's axis say little.", "The remaining notes are on the crystal's structure and ground state.", "The ground state's two gaps alone don't show whether spin–orbit coupling has inverted the bands.", "With spin–orbit coupling a gap in r²SCAN+rVV10 is usually too narrow, unless the bands are inverted, so it needn't be nearer the real one than the gap without."], "caution": "Some of these results are doubtful; see the notes after them.", "values": {"sites": {"Sb1": {"isomer_shift_mm_per_s": 1.25, "quadrupole_coupling_mm_per_s": 6.1, "Vzz_1e21_V_per_m2": 13.9, "asymmetry": 0.99}, "Sb2": {"isomer_shift_mm_per_s": 1.18, "quadrupole_coupling_mm_per_s": 8.56, "Vzz_1e21_V_per_m2": -19.5, "asymmetry": 0.53, "Vzz_axis": "along c"}}, "mean_isomer_shift_mm_per_s": 1.22}, "structure": {"cell": {"a": 6.927, "b": 16.822, "c": 4.467}, "sites": [["Ca", "2a", 0, 0, 0], ["Ca", "4g", 0.2746, 0.1964, 0], ["Al", "4g", 0.1366, 0.4138, 0], ["Sb", "4g", 0.2385, 0.833, 0], ["Sb", "4g", 0.2437, 0.5679, 0]], "relaxed_in": "r²SCAN+rVV10", "starting_structure": "a calculated one from the Alexandria database"}, "ground_state": {"method": "r²SCAN+rVV10", "program": "dft", "energy_above_hull_meV_per_atom": 4, "magnetic_order": "none"}, "notes_on_the_results": {"notes": ["At Sb1 the asymmetry is so near 1 that the quadrupole coupling and Vzz have no sign.", "By Löwdin's projections, Sb1's valence shell holds 1.52 s and 4.02 p electrons, of which the p orbital along the axis of Vzz holds 1.49 electrons, and the two across it 1.26 each on average; Sb2's valence shell holds 1.49 s and 3.97 p electrons, of which the p orbital along the axis of Vzz holds 1.49 electrons, and the two across it 1.24 each on average. These counts move charge from anions to cations, so they compare only between sites with like neighbours, and to about 0.03 electron. In our tests such counts followed large changes of a gradient, but not always those of about 10%. In a few test crystals an s electron was worth about −19 mm/s of shift, and a p electron +1.", "The remaining notes are on the crystal's structure and ground state.", "Learned potentials relaxed some other structures of this formula and put them higher, and DFT didn't calculate them, so one may still be lower.", "In r²SCAN+rVV10, a gap as narrow as this crystal's is often half the real one, or less."]}, "run_times": {"this_property": ["r²SCAN+rVV10 single point with electric field gradients (18 atoms, 84 k-points): 13 s on 16 vCPUs (AMD EPYC).", "r²SCAN+rVV10 single point (18 atoms, 84 k-points): 19 s on 16 vCPUs (AMD EPYC).", "Together these used 8.5 vCPU-minutes."]}}